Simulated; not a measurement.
{"defect": "F in place of O", "place": "2.0 Å from the electrode's outer plane at interface 1", "stack": "orthorhombic Hf₀.₅Zr₀.₅O₂ between TiN(111) electrodes with 5.6 more O per nm²", "series": ["F in place of O, in a stack of orthorhombic Hf₀.₅Zr₀.₅O₂ between TiN(111) electrodes with 5.6 more O per nm², by its depth", "Impurities in place of O at interface 1, in a stack of orthorhombic Hf₀.₅Zr₀.₅O₂ between TiN(111) electrodes with 5.6 more O per nm², by the element", "F in place of O at the interface, for orthorhombic Hf₀.₅Zr₀.₅O₂ between electrodes, by the electrode"], "model": "The clean cell has 374 atoms and an area of 160 Å², with sides of 15.2 and 10.5 Å. It repeats the electrode and the oxide with no vacuum, so it's a shorted capacitor with two interfaces, whose outer planes of metal are 18.1 Å apart. The electrode is 7 atomic planes of rock-salt TiN(111), ending in Ti. It's strained by +1.6% and +1.3% in the plane, to fit the oxide, which has r²SCAN's lattice. The oxide has 9 O atoms beyond its formula for each interface. Its interior is polarised across the layers, from interface 2 towards interface 1, and its planes of Hf and Zr alternate. From interface 1 to 2, its planes of 12 cations have 20, 24, 25, 24, 24, 24 and 21 O atoms before, between and after them. The oxide's first layer at interface 1 is polarised the other way, which makes a head-to-head wall about 5 Å in, with an extra O atom. The learned potential PET-MAD annealed its faces from 2200 K, with springs that kept the electrode whole and the layers from mixing. r²SCAN took the lowest of 3 such stacks, tried 14 local disturbances on it (none of the last round lowered it by over 0.06 eV), and relaxed its atoms and period. It is one model, and a real interface has many structures. The Zr atoms at the head-to-head wall can trap electrons, which then count in the charge state of a defect beside them.", "method": "Plane-wave PAW DFT, with waves that fade out about a cutoff of 510 eV and end at 561, a shifted 2×2×1 k-mesh and 0.2 eV of Gaussian smearing, extrapolated to none. The meta-GGA r²SCAN relaxed all the atoms. The screened hybrid HSE06, the meta-GGA LAK and the GGA PBEsol are single points on its structures. Each functional's last run had a search for lower electronic states, and a free spin unless a note says otherwise. A hybrid gives the oxide the widest gap of these, and is the least suited to the metal. The learned potential PET-MAD relaxed 21 starts at this site. r²SCAN relaxed 3 of the resulting forms. Before r²SCAN's lowest form was chosen, another learned potential relaxed 64 distortions of the best so far, and r²SCAN relaxed 2 of the new forms that it gave. The lattice is the clean stack's. Every formation energy includes r²SCAN's step to a 4×4×1 mesh, which is −0.02 eV. The oxide's band edges are its bulk's in the same functional, lined up by the potential at its inner atoms. The cell is neutral, so any charge on the defect comes from the electrodes, whose Fermi level sets it. Every value is for this cell's 6.3 × 10¹³ defects per cm², with no correction to a lone defect. Inside the oxide that density favours smaller charges, lowers a positive defect's levels and raises a negative one's. No value has vibrations or temperature.", "known_errors": "Against 10 measured barriers for electrons, in stacks with stoichiometric interfaces, HSE06 was 1.34 eV off on average (42% of their size), mostly too low. That failed our check, as it did no better between like cases than predicting no change. Against 8 measured barriers for electrons, in stacks with oxidised interfaces, HSE06 was 0.80 eV off on average (25% of their size), mostly too low. That failed our check, as it did no better between like cases than predicting no change. A defect's shift of the barrier had the measured sign in 9 of 9 cases in HSE06, as a median over sites, though 7 of those medians were under 0.1 eV. No formation energy or size of a shift was checked. Where this model's barriers differ from a real gate's, a defect inside the oxide can take another charge there, and its energy differs by about its charge times that. In r²SCAN, doubling the cell's area (at one k-point) lowered the formation energies of charged defects inside the oxide by 0.07 to 0.21 eV in HfO₂ (four cases, averaging 3.5% of their mean size) and by 0.4 to 0.5 eV in SiO₂ (three, 23%). It moved two in amorphous Al₂O₃ by −0.1 and +0.7 eV, the second of which had rebuilt the small cell's glass, and two at an interface by up to 0.06 eV. A harder search, from other random starts, agreed within 0.02 eV in 22 of 23 sampled cases, and lowered one O vacancy in a glass by 1.4 eV (23%). Both used only PET-MAD. Further starts from another learned potential lowered 5 of 50 cases by over 0.1 eV, by a median of 0.4 eV (19%) and up to 4.8, and the method says whether this case had those. No search annealed, so a lower form can still be missed, above all in a glass.", "notes": ["The barrier's shift is this form's, and not the defect's in general. In r²SCAN another form, in which no atom has left its site, is 0.21 eV higher, and at this cell's density shifts it by −0.06 eV instead of +0.09.", "In LAK, r²SCAN and PBEsol the oxide's inner atoms hold a little charge at the Fermi level, in the tails of the electrode's states or in states of their own.", "The clean oxide has filled states of its own in its gap, 1.1 eV under the Fermi level in r²SCAN.", "With a free spin HSE06 makes a false magnet of this electrode (0.19 μB on its average atom), so its values here have no spin."], "conventions": "A formation energy exchanges atoms with F₂ molecules and O₂ molecules. Edges and peaks count from the Fermi level, and the near atoms' places from the defect, with z rising through the oxide from interface 1 to 2. The barrier runs from the Fermi level to the oxide's conduction edge. The bands' shift fades towards a far electrode because the two are shorted. The barrier's shift follows that of the bands back to the nearer interface, and a positive one raises the electrode's effective work function. A peak is one in the density of Kohn–Sham states on the oxide's atoms near the defect, between −5 and +2.8 eV, and isn't a charge transition level. An orbital of both spins that lay wholly on those atoms would count as two states.", "the_site_in_the_clean_stack_in_r²SCAN": [{"atom": "O146", "bonds_angstrom": ["Hf 2.10", "Ti 2.16", "Ti 2.31", "Hf 2.35", "Ti 2.39"], "bader_charge": -1.44}], "electron_barrier_of_the_clean_interface_eV": {"HSE06": 0.32, "LAK": 0.12, "r²SCAN": 0.15, "PBEsol": 0.09}, "agreement_of_the_functionals": {"formation_energy": "the same sign in all, with a spread of 0.14 eV, or 10% of its mean size", "shift_of_the_barrier": "the same sign in all, with a spread of 0.07 eV, or 74% of its mean size"}, "relaxed_structure": {"r²SCAN": {"bonds_angstrom": {"F375": {"Hf159": 2.13, "Hf157": 2.17, "Ti131": 2.2}}, "largest_move_of_a_host_atom_angstrom": {"within 5 Å": 0.23, "beyond": 0.09}, "near_atoms_angstrom": {"F375": [0.0, 0.0, 0.0], "Hf159": [0.65, 1.89, 0.73], "Hf157": [-1.87, -0.43, 1.01], "Ti131": [0.98, 0.3, -1.95], "O148": [1.31, -1.88, -0.5], "O182": [-0.73, 0.97, 2.17], "O175": [1.63, 0.33, 1.99], "O361": [-2.06, -1.42, -0.78], "O183": [-0.56, -1.87, 1.78], "O360": [2.43, 0.93, -0.55], "Ti127": [-2.11, 0.32, -2.02], "Hf161": [2.8, -0.78, 0.8], "N106": [-0.51, -0.62, -3.03], "Ti126": [-0.52, -2.39, -1.97], "Zr193": [0.31, -0.6, 3.37], "Ti128": [-0.47, 2.91, -1.96], "Hf160": [0.69, -3.42, 0.85]}}}, "other_minima_without_the_electronic_search": {"r²SCAN": [{"eV_higher": 0.1, "bonded_to": "two Hf and one Ti"}, {"eV_higher": 0.21, "bonded_to": "two Hf and two Ti"}, {"eV_higher": 0.98, "bonded_to": "three Hf and one Ti"}]}, "electrons": {"HSE06": {"oxide_edges_nearest_the_defect_in_the_clean_stack_eV": {"valence": -5.24, "conduction": 0.32}, "those_edges_as_the_layer_of_defects_shifts_them_eV": {"valence": -5.15, "conduction": 0.41}, "peaks_that_it_adds_in_that_gap": [{"eV": -1.52, "state": "filled", "states_on_the_near_atoms": 0.4, "mostly_on": ["Hf159", "F375", "Hf157"]}], "bader_electrons_gained_by_the_electrode": 0.35, "bader_charges": {"F375": -0.87, "Hf159": 2.4, "Hf157": 2.45, "Ti131": 1.67}, "their_changes_from_the_clean_stack": {"Hf159": -0.32, "Hf157": -0.12, "Ti131": -0.11}, "shift_of_the_oxide's_bands_eV_by_distance_from_that_interface": {"4 Å": 0.1, "7 Å": 0.09, "9 Å": 0.07, "12 Å": 0.05, "15 Å": 0.03}}, "LAK": {"oxide_edges_nearest_the_defect_in_the_clean_stack_eV": {"valence": -4.46, "conduction": 0.12}, "those_edges_as_the_layer_of_defects_shifts_them_eV": {"valence": -4.38, "conduction": 0.2}, "peaks_that_it_adds_in_that_gap": [{"eV": -1.3, "state": "filled", "states_on_the_near_atoms": 0.4, "mostly_on": ["Hf159", "F375", "Hf157"]}], "bader_electrons_gained_by_the_electrode": 0.38, "bader_charges": {"F375": -0.86, "Hf159": 2.39, "Hf157": 2.45, "Ti131": 1.68}, "their_changes_from_the_clean_stack": {"Hf159": -0.34, "Hf157": -0.13, "Ti131": -0.11}, "spin_on_the_near_atoms_muB": 0.16, "shift_of_the_oxide's_bands_eV_by_distance_from_that_interface": {"4 Å": 0.08, "7 Å": 0.07, "9 Å": 0.05, "12 Å": 0.04, "15 Å": 0.02}}, "r²SCAN": {"oxide_edges_nearest_the_defect_in_the_clean_stack_eV": {"valence": -4.3, "conduction": 0.15}, "those_edges_as_the_layer_of_defects_shifts_them_eV": {"valence": -4.24, "conduction": 0.22}, "peaks_that_it_adds_in_that_gap": [{"eV": -1.18, "state": "filled", "states_on_the_near_atoms": 0.4, "mostly_on": ["Hf159", "F375", "Hf157"]}], "bader_electrons_gained_by_the_electrode": 0.37, "bader_charges": {"F375": -0.85, "Hf159": 2.34, "Hf157": 2.4, "Ti131": 1.63}, "their_changes_from_the_clean_stack": {"Hf159": -0.33, "Hf157": -0.13, "Ti131": -0.11}, "spin_on_the_near_atoms_muB": 0.0, "shift_of_the_oxide's_bands_eV_by_distance_from_that_interface": {"4 Å": 0.07, "7 Å": 0.06, "9 Å": 0.05, "12 Å": 0.04, "15 Å": 0.02}}, "PBEsol": {"oxide_edges_nearest_the_defect_in_the_clean_stack_eV": {"valence": -3.78, "conduction": 0.09}, "those_edges_as_the_layer_of_defects_shifts_them_eV": {"valence": -3.73, "conduction": 0.14}, "peaks_that_it_adds_in_that_gap": [{"eV": -0.97, "state": "filled", "states_on_the_near_atoms": 0.4, "mostly_on": ["Hf159", "F375", "Hf157"]}], "bader_electrons_gained_by_the_electrode": 0.35, "bader_charges": {"F375": -0.83, "Hf159": 2.26, "Hf157": 2.3, "Ti131": 1.55}, "their_changes_from_the_clean_stack": {"Hf159": -0.3, "Hf157": -0.11, "Ti131": -0.11}, "spin_on_the_near_atoms_muB": 0.0, "shift_of_the_oxide's_bands_eV_by_distance_from_that_interface": {"4 Å": 0.05, "7 Å": 0.05, "9 Å": 0.03, "12 Å": 0.03, "15 Å": 0.02}}}, "run_times": ["search of the defect's forms with the learned potential PET-MAD (374 atoms): 712 s on 16 vCPUs (AMD EPYC).", "relaxation with r²SCAN, 6 runs (374 atoms): 123 to 1,291 s each on 32 vCPUs (AMD EPYC, Intel Xeon).", "single point with r²SCAN, 4 runs (374 atoms): 700 to 1,906 s each on 32 vCPUs (AMD EPYC).", "relaxations with a learned potential, and not DFT (374 atoms): 10 s on one shared H100.", "single point with HSE06, 3 runs (374 atoms): 145 to 2,319 s each on one H200.", "single point with LAK, 2 runs (374 atoms): 1,137 to 3,366 s each on 32 vCPUs (AMD EPYC).", "single point with PBEsol, 2 runs (374 atoms): 508 to 1,033 s each on 32 vCPUs (AMD EPYC)."]}